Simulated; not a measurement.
{"formula": "YCoAl", "space_group": "Pnma", "property": "Bader charges", "method": {"name": "r²SCAN, with Bader's analysis of the density", "program": "our DFT code", "known_error": "In our tests on over 100 crystals, our DFT code's and VASP's mean charges of an element differed by 0.01 e in the median, and by about 0.3 e at most, in perchlorates, where our DFT code's match a calculation with all the electrons."}, "notes": ["A Bader charge is not an oxidation state: in a salt it's usually smaller, and in an alloy it also counts how the atoms share the space.", "Our own script averages the atoms' charges, and gives any maximum of the density on a bond between two like atoms of a non-metal or metalloid to those atoms.", "Electrons between the atoms, as in an electride, count as an atom's unless the density has a maximum there.", "The remaining notes are on the crystal's structure and ground state.", "r²SCAN puts the magnetic metals Cr, Fe and Co too low in energy beside many of their compounds, so one that has been made can seem unstable, most of all where that element is among its competing phases.", "r²SCAN can give a metal moments that are too large, or that the real one lacks, and can choose the wrong order."], "structure": {"cell": {"a": 7.332, "b": 4.514, "c": 6.668}, "sites": [["Y", "4c", 0.0291, 0.25, 0.1882], ["Co", "4c", 0.3517, 0.25, 0.9345], ["Al", "4c", 0.1861, 0.25, 0.614]], "relaxed_in": "r²SCAN", "starting_structure": "a guess, made by putting other elements into another crystal's structure, and relaxing or resizing it with learned potentials"}, "values": {"mean_charges_e": {"Y": 1.49, "Co": -2.02, "Al": 0.53}, "mean_basin_volumes_Å3": {"Y": 16.1, "Co": 24.2, "Al": 14.8}}, "ground_state": {"method": "r²SCAN", "program": "our DFT code", "energy_above_hull_meV_per_atom": 5, "magnetic_order": "antiferromagnetic"}, "run_times": {"this_property": ["Our DFT code, r²SCAN single point with Bader charges (12 atoms, 400 k-points, spin-polarised): 50 s on 16 vCPUs (Intel Xeon)."]}}